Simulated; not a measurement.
{"formula": "Ti2PdPtCu2Al2", "space_group": "P-4m2", "property": "Bader charges", "method": {"name": "r²SCAN, with Bader's analysis of the density", "program": "our DFT code", "known_error": "In our tests on over 100 crystals, our DFT code's and VASP's mean charges of an element differed by 0.01 e in the median, and by about 0.3 e at most, in perchlorates, where our DFT code's match a calculation with all the electrons."}, "notes": ["Sites are numbered by element in the order of the structure's list, and are given only where an element's atoms differ by 0.05 e or more.", "A Bader charge is not an oxidation state: in a salt it's usually smaller, and in an alloy it also counts how the atoms share the space.", "Our own script averages the atoms' charges, and gives any maximum of the density on a bond between two like atoms of a non-metal or metalloid to those atoms.", "Electrons between the atoms, as in an electride, count as an atom's unless the density has a maximum there.", "The values leave out spin–orbit coupling."], "values": {"mean_charges_e": {"Ti": 1.47, "Pd": -2.05, "Pt": -2.62, "Cu": -0.7, "Al": 1.57}, "charges_of_unlike_sites_e": {"Cu1": -0.75, "Cu2": -0.66}, "mean_basin_volumes_Å3": {"Ti": 9.7, "Pd": 22.8, "Pt": 26.0, "Cu": 15.1, "Al": 7.8}}, "structure": {"cell": {"a": 4.321, "c": 6.109}, "sites": [["Ti", "2g", 0, 0.5, 0.2511], ["Pd", "1a", 0, 0, 0], ["Pt", "1c", 0.5, 0.5, 0.5], ["Cu", "1b", 0.5, 0.5, 0], ["Cu", "1d", 0, 0, 0.5], ["Al", "2g", 0, 0.5, 0.7521]], "relaxed_in": "r²SCAN", "starting_structure": "a calculated one from the Open Quantum Materials Database"}, "ground_state": {"method": "r²SCAN", "program": "our DFT code", "energy_above_hull_meV_per_atom": 3, "magnetic_order": "none"}, "run_times": {"this_property": ["Our DFT code, r²SCAN single point with Bader charges (8 atoms, 768 k-points): 43 s on 4 vCPUs (AMD EPYC)."]}}